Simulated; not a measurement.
{"formula": "Rb3LiPa2S6", "space_group": "C2/m", "property": "refractive index and optical absorption", "method": {"name": "r²SCAN+rVV10 by independent particles, moved to HSE06's gap, without excitons, local fields, phonons or spin–orbit coupling", "program": "dft", "known_error": "We have no test on magnets, and in our tests on 54 other crystals with direct gaps over 1.2 eV, it missed the refractive index measured below the gap by 3% on average."}, "notes": ["Spin–orbit coupling, which is left out, splits a partly filled f shell, and may change the gap and this spectrum markedly.", "The onsets share the error of HSE06's gap. We have no test on such magnets, and in our tests on four magnetic dioxides of actinides HSE06 missed the measured gap by 0.3 eV on average.", "Coordinates of k are in the reciprocal axes of the conventional cell.", "The remaining notes are on the crystal's structure and ground state.", "Few compounds of Pa have been made, so a missing competing phase is likelier than usual.", "A partly filled 5f shell has several states in r²SCAN, and a calculation can end in one that is up to 0.1 eV per atom above the lowest, with another gap and another ranking of the magnetic orders.", "r²SCAN puts the filled 5f levels of protactinium too high and the empty ones too low, so the real gap may be much wider than r²SCAN's.", "With spin–orbit coupling a gap in r²SCAN+rVV10 is usually too narrow, so it needn't be nearer the real one than the gap without.", "r²SCAN+rVV10 can choose the wrong magnetic order, or give one to a crystal that really has none."], "caution": "Some of these results are doubtful; see the notes after them.", "values": {"refractive_index_at_long_wavelengths": 2.09, "electronic_permittivity": 4.36, "refractive_index_at_589_nm": 2.21, "refractive_index_at_589_nm_by_polarisation": {"perpendicular to the ab plane": 2.14, "along a": 2.25, "along b": 2.25}, "birefringence_at_long_wavelengths": 0.088, "birefringence_at_589_nm": 0.11, "abbe_number": null, "onset_of_direct_absorption_at_1_per_μm_eV": 2.21, "onset_above_band_gap_eV": 0.02, "onset_of_direct_absorption_at_10_per_μm_eV": 4.73, "direct_absorption_at_589_nm_per_μm": 0, "efficiency_of_an_ideal_solar_cell_0.5_μm_thick_by_direct_absorption_percent": 14.0}, "structure": {"cell": {"a": 7.109, "b": 12.33, "c": 7.926, "beta": 107.16}, "sites": [["Rb", "2a", 0, 0, 0], ["Rb", "4g", 0, 0.3417, 0], ["Li", "2d", 0, 0.5, 0.5], ["Pa", "4h", 0, 0.1672, 0.5], ["S", "4i", 0.2188, 0, 0.6909], ["S", "8j", 0.2393, 0.3258, 0.6967]], "relaxed_in": "r²SCAN+rVV10", "starting_structure": "a calculated one from the Alexandria database"}, "ground_state": {"method": "r²SCAN+rVV10", "program": "dft", "energy_above_hull_meV_per_atom": 15, "magnetic_order": "antiferromagnetic"}, "notes_on_the_results": {"notes": ["Every transition is moved up by 1.42 eV, which makes the least direct gap 2.20 eV, as in HSE06. That is also its band gap, to within 0.02 eV.", "The transition across r²SCAN+rVV10's least direct gap, at the zone-boundary point k = (0.5, 0.5, −0.5), is weak: its Kane energy 2|p|²/m is 0.01 eV, as a mean over polarisations. No transition at that point up to 3.0 eV higher has a mean Kane energy of 1 eV.", "The polarisations' onsets lie close together: their spread, from where one reaches 1 per μm to where all do, is 0.02 eV.", "Up to 9 eV, the mean ε₂, smoothed by 0.1 eV, has peaks of 0.51 at 3.0 eV, 5.2 at 5.4 eV and 5.5 at 6.5 eV.", "The mean index rises by 0.1130 from 656 to 486 nm, for an Abbe number of 10.8, which doesn't count, since the crystal absorbs at or near those wavelengths.", "Sunlight (AM1.5G) offers 10.8 mA/cm² above the band gap of 2.19 eV, of which a film 500 nm thick on a mirror, with no reflection at its front, absorbs 8.1. With only the radiative loss of a perfect absorber with that gap, a film's efficiency would be 14.0%. That is as uncertain as the absorption near the edge.", "The shift exceeds the gap that it corrects, so the strength of the absorption near the edge is uncertain. Where that absorption is strong, the index is uncertain too, even at long wavelengths. In a magnet one shift for all transitions is crude, and those within an ion's own shell, which colour many such crystals, are missing. With Pa, spin–orbit coupling could lower the edge by anything from almost nothing to about 1.2 eV, and no value from this spectrum is corrected for that. If p, d or f levels of Pa form a band edge, spin–orbit coupling mixes them, which can brighten a weak or forbidden transition, though not one that parity forbids. r²SCAN+rVV10 misplaces the f levels of Pa, so the transitions from or to them are unreliable.", "The remaining notes are on the crystal's structure and ground state.", "The ground state's moments on protactinium are the spins alone, without the orbital moments that spin–orbit coupling brings. The real moments on protactinium, and their order, may be quite different, or they may vanish."]}, "run_times": {"this_property": ["HSE06 single point with band energies, 2 runs (12 atoms, 3×3×3 k-mesh, bands at 5 k-points, spin-polarised): 3.5 to 5.1 min each on 16 vCPUs (Intel Xeon).", "PBEsol+U single point, 2 runs (12 atoms, 8 k-points, spin-polarised): 30 to 99 s each on 4 vCPUs (Intel Xeon).", "PBEsol+U search for the lowest filling of the orbitals (12 atoms, 8 k-points, spin-polarised, light settings): 3.2 min on 4 vCPUs (Intel Xeon).", "r²SCAN+rVV10 single point with independent-particle optics, 2 runs (12 atoms, 120 k-points, spin-polarised): 2.0 min (1 k-point for the optics, 43 empty bands) and 13 min (84 empty bands, k·p interpolation between the k-points) on 16 vCPUs (Intel Xeon).", "Together these used 6.7 vCPU-hours."]}}